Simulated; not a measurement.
{"formula": "CrNi12Sb3", "space_group": "P4/mmm", "property": "plasma frequency and Fermi velocity", "method": {"name": "r²SCAN", "program": "The DFT code and BoltzTraP2 26.3.1", "known_error": "In our tests on 28 metals, its plasma frequencies missed the measured ones by 13% in the median and were mostly too high, most of all in the magnets Fe and FeSn, at 1.7 and 2.6 times the measured."}, "notes": ["BoltzTraP2 interpolated the bands from 1710 irreducible k-points. The sums over the Fermi surface are at 300 K, without spin–orbit coupling. The plasma frequency is Drude's, unscreened. All electrons are taken to have one mean free path λ, which isn't calculated. Correlations that make electrons heavier are left out.", "These are the figures of the magnetic order that is given, and can change much with that order.", "The remaining notes are on the crystal's structure and ground state.", "r²SCAN puts the magnetic metals Cr, Fe and Co too low in energy beside many of their compounds, so one that has been made can seem unstable, most of all where that element is among its competing phases.", "r²SCAN can give a metal moments that are too large, or that the real one lacks, and can choose the wrong order."], "caution": "The crystal's structure or ground state is in some doubt; see the notes after the results.", "values": {"plasma_frequency_eV": 2.45, "rms_fermi_velocity_1e5_m_per_s": 2.06, "resistivity_times_mean_free_path_1e-16_ohm_m2": 18.9, "lowest_plasma_frequency_eV": 2.05, "highest_plasma_frequency_eV": 2.62, "resistivity_times_mean_free_path_along_best_axis_1e-16_ohm_m2": 15.9, "resistivity_times_mean_free_path_along_worst_axis_1e-16_ohm_m2": 30.6, "spin_polarisation_of_current_percent": 30}, "structure": {"cell": {"a": 3.666, "c": 14.516}, "sites": [["Cr", "1a", 0, 0, 0], ["Ni", "1c", 0.5, 0.5, 0], ["Ni", "1d", 0.5, 0.5, 0.5], ["Ni", "2h", 0.5, 0.5, 0.2474], ["Ni", "4i", 0, 0.5, 0.1166], ["Ni", "4i", 0, 0.5, 0.3724], ["Sb", "1b", 0, 0, 0.5], ["Sb", "2g", 0, 0, 0.2421]], "relaxed_in": "r²SCAN", "starting_structure": "a calculated one from the Alexandria database"}, "ground_state": {"method": "r²SCAN", "program": "dft", "energy_above_hull_meV_per_atom": 37, "magnetic_order": "ferromagnetic", "kind_of_order_is_decided_in_this_method": false}, "notes_on_the_results": {"notes": ["The plasma frequency is 2.62 eV in the ab plane and 2.05 along c, with a root mean square of 2.45.", "The resistivity times λ is 15.9 × 10⁻¹⁶ Ω m² in the ab plane and 30.6 along c, with a harmonic mean of 18.9.", "The mean plasma frequency is 1.97 eV for the majority spin and 1.45 eV for the minority spin, which add in squares. In these sums the two spins have 0.49 and 0.17 states per eV and atom, with root-mean-square velocities of 1.93 and 2.39 × 10⁵ m/s. With one relaxation time, the current's spin polarisation is 30%, in favour of the majority spin.", "The remaining notes are on the crystal's structure and ground state.", "The magnetic order is undecided, since the lowest states are too close to rank with confidence."]}, "run_times": {"this_property": ["r²SCAN single point with band energies, 20 runs (16 atoms, 1,296 k-points, spin-polarised): from 47 s (bands at 160 k-points) to 2.5 min (bands at 285 k-points) on 16 vCPUs, summing to 35 min.", "BoltzTraP2, band interpolation and Boltzmann transport, 5 runs (16 atoms): from 9 s (29 bands, 56 irreducible k-points) to 45 s (29 bands, 1,710 irreducible k-points) on 4 vCPUs (AMD EPYC), summing to 91 s.", "Together these used 9.5 vCPU-hours."]}}